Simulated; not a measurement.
{"material": "amorphous SiO₂/largely crystalline HfO₂ with an oxide layer of Th, at 3.6×10¹⁴ cations/cm²", "family": "thinner and thicker dipole layers between amorphous silica and largely crystalline hafnia", "design": {"dopant": "Th", "codopant": null, "share": 50, "cations": 4}, "added_cations_1e14_per_cm2": {"Th": 3.63}, "method": "Learned potentials made this structure. NEP89 quenched the two films, and PET-MAD relaxed them, and then, with every mass set to 25 u, melted the middle of the stack at 5000 K, held it at 3200 K for 4.5 ps, cooled it to 1400 K in 9 ps and then to 100 K, and relaxed it. r²SCAN at 500 eV (PAW, Γ point, dipole correction) then relaxed it for up to 12 steps, towards 0.12 eV/Å. Atoms tagged 0 stayed where the potentials put them, and those tagged 2 moved as one body. The undoped stacks' and crystalline oxides' values were calculated beforehand in the DFT code, with the same PAW files. A threshold shift is the vacuum step of a blank, which is the same stack with a layer of HfO₂, less this stack's. The blank's layer has as many cations as this one. What HSE06 adds to the blank is taken from a blank with eight. No cell was tested for whether bonds still join the silica to the hafnia.", "check_against_measurements": "At this dose the method failed its check. With La, Al and Y, mean shifts from the blank were 0.165 V off, where predicting no shift gives 0.166, though the three came out in the measured order. From the stack with no layer, which wasn't the check's zero, they were 0.05 V off. The measured values were interpolated or scaled from other doses, and the other elements and quantities are unchecked at this one. No measured shift was compared for Th.", "limits": "There is no silicon channel, gate metal or fixed charge, and the layer was put at the interface by hand. The potentials have no explicit long-range electrostatics. PET-MAD's energies favour large dipoles more than r²SCAN's do, so it probably exaggerates differences between layers. The slab's free faces can set its gap. The melt's height is fixed by an assumed volume for each oxide, which the added thickness mostly repeats.", "note": "This is one small glass. Its step scatters from glass to glass by 0.6 to 1.2 V, depending on the layer, so only the mean of many is a prediction. A state's shares are as the DFT code divides it among the atoms, and another division would give other shares.", "zero_of_the_shifts": "The blank only adds HfO₂ to HfO₂, which should shift nothing, yet its vacuum step lies 0.21 ± 0.05 V from that of the stack with no layer, for an unknown cause. So the zero of these shifts is unsure by about that much, and those from the blank were mostly more negative than the measured ones.", "threshold_shift_of_all_cells_V": {"mean": -0.391, "standard_error": 0.071, "cells": 128, "mean_from_the_stack_with_no_layer": -0.178}, "r2SCAN": {"vacuum_step_hafnia_less_silica_eV": -0.74, "slab_gap_eV": 3.971, "highest_filled_state_shares": {"O": 0.95, "Si": 0.0, "Hf": 0.04, "Th": 0.0}, "lowest_empty_state_shares": {"O": 0.38, "Si": 0.0, "Hf": 0.23, "Th": 0.38}, "threshold_shift_V": -0.898, "largest_force_left_eV_per_angstrom": 0.505, "dopants": {"Th": {"effective_coordination_number": 5.72, "oxygen_bond_angstrom": 2.357, "share_of_its_oxygens_on_Si": 0.18, "share_of_its_oxygens_on_Hf": 0.86}}, "Si_O_Si_bridges": 43, "oxygens_on_one_Si": 10, "O_O_bonds": 0}, "HSE06_on_that_structure": {"vacuum_step_hafnia_less_silica_eV": -0.819, "slab_gap_eV": 5.093}, "structure_from_the_learned_potentials": {"cell_angstrom": [10.5, 10.5, 28.0], "elements": "O O Si O Si O Si O O O O Si O Si O O Si O O O O O O Si O O O O Si O O O Si Si Si O O Si O O Si O Si O O Si Si O O Si O Si Si O Si Si O O O O O O O O O O O Si O O Si Si O O Hf Hf O O O Hf Hf O O O O Hf Hf O Hf O Hf Hf O O O O O O O Hf Hf O O O O O O O O O Hf Hf O O O Hf Hf O O Hf O Hf O O O O Hf O Hf Hf O Hf Hf O O O O O Hf O Hf O O O O Th O O O O O O O Th Th Th", "tags": "000011001110110101010000001100001000010110110011101011110100011001001010111221221112122122212111212211112111122112121222212221112221122212121221111111111111", "positions_angstrom": [[2.664, 7.051, 7.374], [5.564, 3.476, 7.846], [6.219, 0.589, 6.876], [2.446, 10.055, 8.786], [4.483, 4.112, 11.607], [5.931, 10.363, 10.021], [6.163, 3.412, 6.345], [1.375, 8.033, 5.341], [4.563, 4.48, 17.013], [6.788, 6.642, 10.019], [0.387, 7.388, 11.952], [8.824, 4.387, 7.163], [5.011, 5.668, 11.827], [6.462, 1.98, 12.319], [7.292, 1.156, 7.988], [0.471, 3.898, 12.5], [5.41, 6.345, 5.852], [4.163, 7.043, 9.746], [6.736, 7.254, 5.542], [1.416, 7.711, 9.571], [0.376, 8.959, 7.593], [8.032, 5.595, 7.843], [9.531, 3.603, 8.404], [0.558, 3.048, 8.426], [3.46, 4.846, 8.424], [6.916, 9.828, 6.141], [2.336, 5.67, 14.158], [6.881, 2.124, 10.738], [0.179, 8.973, 5.995], [4.008, 6.889, 5.158], [3.392, 2.081, 8.446], [5.607, 4.732, 5.528], [1.34, 4.018, 11.162], [7.649, 8.38, 6.333], [3.836, 6.4, 8.301], [9.908, 4.815, 6.023], [5.872, 1.86, 5.879], [4.724, 3.027, 17.837], [5.21, 6.528, 7.45], [0.991, 5.371, 10.374], [9.591, 10.398, 11.138], [7.77, 8.082, 7.944], [5.398, 6.947, 10.803], [9.38, 6.885, 9.768], [9.162, 8.438, 5.696], [3.307, 0.58, 7.823], [7.992, 6.807, 8.924], [0.499, 7.902, 17.024], [0.376, 9.875, 10.274], [0.934, 4.253, 5.917], [2.88, 4.002, 11.763], [4.21, 3.451, 8.709], [7.144, 0.927, 9.64], [3.565, 10.141, 11.671], [1.121, 9.188, 9.006], [5.161, 9.947, 11.426], [0.987, 2.714, 5.296], [4.799, 3.517, 10.181], [1.383, 4.032, 7.447], [1.86, 5.415, 5.284], [4.829, 0.07, 7.572], [1.116, 2.922, 9.957], [8.638, 0.477, 9.992], [2.594, 0.757, 6.368], [7.766, 3.491, 6.364], [8.767, 9.235, 11.917], [0.278, 0.039, 5.488], [2.464, 6.873, 5.754], [5.486, 8.339, 11.629], [0.528, 1.597, 7.677], [0.374, 6.845, 10.434], [1.073, 1.298, 6.147], [10.235, 6.424, 14.599], [3.325, 0.221, 15.009], [3.934, 5.729, 18.588], [2.48, 8.72, 22.422], [1.01, 8.723, 21.028], [9.599, 3.78, 15.02], [8.981, 8.731, 20.821], [2.482, 1.718, 22.421], [10.157, 1.606, 18.401], [1.104, 5.042, 16.541], [5.393, 6.902, 19.105], [1.335, 10.472, 22.842], [0.063, 3.486, 19.067], [2.481, 5.216, 22.419], [10.398, 3.47, 21.306], [1.18, 1.839, 14.261], [7.735, 5.222, 22.406], [3.779, 6.969, 22.791], [5.144, 6.971, 21.316], [3.758, 8.89, 15.985], [3.778, 10.47, 22.797], [2.798, 9.359, 17.667], [7.915, 7.249, 13.99], [8.653, 1.576, 17.154], [8.981, 1.721, 20.824], [5.847, 0.459, 12.534], [1.013, 5.219, 21.023], [5.142, 10.47, 21.318], [0.253, 5.36, 18.313], [2.982, 3.409, 15.063], [3.448, 6.811, 16.56], [5.569, 9.589, 16.469], [3.727, 8.724, 20.836], [8.934, 5.505, 17.477], [7.5, 7.401, 16.597], [5.893, 2.047, 17.38], [2.294, 8.455, 14.569], [6.256, 8.722, 21.022], [5.145, 3.47, 21.315], [9.606, 8.049, 13.282], [7.515, 9.665, 18.513], [6.259, 1.719, 21.029], [5.316, 3.172, 12.657], [10.4, 6.971, 21.304], [1.321, 8.56, 18.667], [9.032, 6.974, 22.774], [6.588, 10.469, 22.84], [7.734, 8.722, 22.407], [8.984, 5.223, 20.821], [2.513, 1.731, 15.999], [1.334, 3.471, 22.842], [9.03, 10.474, 22.784], [3.731, 1.718, 20.835], [0.175, 10.298, 19.132], [8.52, 5.538, 15.495], [6.68, 4.979, 15.095], [7.736, 1.72, 22.412], [10.396, 10.474, 21.309], [3.779, 3.466, 22.791], [1.089, 4.072, 14.384], [6.991, 0.433, 17.123], [6.259, 5.222, 21.021], [6.589, 3.474, 22.837], [1.337, 6.968, 22.837], [2.089, 6.518, 18.865], [9.029, 3.472, 22.777], [1.45, 6.9, 15.584], [3.73, 5.217, 20.835], [6.797, 8.462, 15.124], [1.012, 1.722, 21.027], [6.59, 6.973, 22.835], [0.726, 1.475, 16.801], [7.689, 2.118, 13.328], [9.362, 1.402, 14.547], [3.336, 2.238, 17.709], [5.033, 7.704, 14.681], [7.764, 10.284, 15.305], [10.112, 7.126, 19.249], [4.874, 3.805, 19.235], [10.281, 0.849, 12.262], [10.41, 9.6, 14.203], [1.888, 10.308, 13.152], [7.809, 7.566, 18.81], [4.542, 5.351, 14.879]]}, "structure_after_r2SCAN": {"cell_angstrom": [10.5, 10.5, 28.0], "elements": "O O Si O Si O Si O O O O Si O Si O O Si O O O O O O Si O O O O Si O O O Si Si Si O O Si O O Si O Si O O Si Si O O Si O Si Si O Si Si O O O O O O O O O O O Si O O Si Si O O Hf Hf O O O Hf Hf O O O O Hf Hf O Hf O Hf Hf O O O O O O O Hf Hf O O O O O O O O O Hf Hf O O O Hf Hf O O Hf O Hf O O O O Hf O Hf Hf O Hf Hf O O O O O Hf O Hf O O O O Th O O O O O O O Th Th Th", "tags": "000011001110110101010000001100001000010110110011101011110100011001001010111221221112122122212111212211112111122112121222212221112221122212121221111111111111", "positions_angstrom": [[2.664, 7.051, 7.374], [5.564, 3.476, 7.846], [6.219, 0.589, 6.876], [2.446, 10.055, 8.786], [4.482, 4.13, 11.558], [5.921, 10.335, 9.997], [6.163, 3.412, 6.345], [1.375, 8.033, 5.341], [4.696, 4.227, 16.91], [6.803, 6.642, 10.014], [0.434, 7.417, 11.932], [8.824, 4.387, 7.163], [5.027, 5.667, 11.796], [6.399, 1.972, 12.283], [7.292, 1.156, 7.988], [0.532, 3.644, 12.524], [5.41, 6.345, 5.852], [4.179, 7.05, 9.739], [6.736, 7.254, 5.542], [1.447, 7.654, 9.546], [0.376, 8.959, 7.593], [8.032, 5.595, 7.843], [9.531, 3.603, 8.404], [0.558, 3.048, 8.426], [3.46, 4.846, 8.424], [6.916, 9.828, 6.141], [2.247, 5.382, 14.144], [6.856, 2.107, 10.714], [0.179, 8.973, 5.995], [4.008, 6.889, 5.158], [3.392, 2.081, 8.446], [5.607, 4.732, 5.528], [1.328, 3.959, 11.184], [7.649, 8.38, 6.333], [3.836, 6.4, 8.301], [9.908, 4.815, 6.023], [5.872, 1.86, 5.879], [5.05, 2.808, 17.707], [5.21, 6.528, 7.45], [0.886, 5.319, 10.456], [9.564, 10.292, 11.086], [7.77, 8.082, 7.944], [5.416, 6.952, 10.798], [9.394, 6.897, 9.751], [9.162, 8.438, 5.696], [3.307, 0.58, 7.823], [7.999, 6.808, 8.922], [0.443, 7.683, 16.956], [0.353, 9.789, 10.232], [0.934, 4.253, 5.917], [2.888, 4.049, 11.695], [4.21, 3.451, 8.709], [7.133, 0.904, 9.632], [3.52, 10.042, 11.594], [1.148, 9.142, 8.991], [5.121, 9.925, 11.386], [0.987, 2.714, 5.296], [4.825, 3.501, 10.164], [1.383, 4.032, 7.447], [1.86, 5.415, 5.284], [4.829, 0.07, 7.572], [1.135, 2.904, 9.939], [8.629, 0.454, 9.974], [2.594, 0.757, 6.368], [7.766, 3.491, 6.364], [8.731, 9.125, 11.829], [0.278, 0.039, 5.488], [2.464, 6.873, 5.754], [5.502, 8.334, 11.635], [0.528, 1.597, 7.677], [0.382, 6.828, 10.428], [1.073, 1.298, 6.147], [10.1, 6.307, 14.548], [3.325, -0.102, 14.884], [3.877, 5.416, 18.48], [2.368, 8.429, 22.323], [0.898, 8.432, 20.93], [9.568, 3.539, 14.976], [8.869, 8.44, 20.722], [2.37, 1.427, 22.323], [10.156, 1.314, 18.353], [1.013, 4.781, 16.477], [5.297, 6.61, 18.997], [1.223, 10.18, 22.744], [-0.091, 3.23, 19.017], [2.37, 4.925, 22.321], [10.286, 3.178, 21.208], [1.125, 1.528, 14.38], [7.623, 4.93, 22.307], [3.668, 6.678, 22.693], [5.032, 6.679, 21.217], [3.731, 8.616, 15.937], [3.666, 10.178, 22.698], [2.75, 9.09, 17.596], [7.769, 7.134, 13.744], [8.899, 1.032, 16.851], [8.869, 1.429, 20.725], [5.74, 0.481, 12.483], [0.901, 4.928, 20.924], [5.03, 10.179, 21.22], [0.168, 5.076, 18.266], [3.026, 3.138, 15.039], [3.384, 6.506, 16.481], [5.531, 9.373, 16.426], [3.615, 8.433, 20.737], [8.854, 5.236, 17.419], [7.54, 7.201, 16.452], [6.449, 2.088, 17.424], [2.229, 8.181, 14.518], [6.145, 8.43, 20.924], [5.034, 3.178, 21.217], [9.51, 7.892, 13.215], [7.516, 9.458, 18.376], [6.147, 1.427, 20.931], [5.272, 3.184, 12.635], [10.288, 6.68, 21.206], [1.285, 8.274, 18.608], [8.92, 6.682, 22.675], [6.477, 10.177, 22.742], [7.622, 8.431, 22.309], [8.873, 4.931, 20.722], [2.668, 1.438, 15.96], [1.222, 3.179, 22.744], [8.918, 10.182, 22.686], [3.619, 1.426, 20.737], [0.13, 9.997, 19.049], [8.499, 5.275, 15.441], [6.667, 4.818, 14.991], [7.624, 1.428, 22.313], [10.284, 10.182, 21.21], [3.667, 3.175, 22.693], [1.088, 3.737, 14.449], [7.01, 0.21, 16.982], [6.147, 4.93, 20.923], [6.478, 3.183, 22.738], [1.225, 6.677, 22.738], [2.019, 6.222, 18.772], [8.917, 3.181, 22.678], [1.362, 6.656, 15.522], [3.619, 4.925, 20.737], [6.733, 8.235, 15.001], [0.901, 1.43, 20.928], [6.479, 6.681, 22.737], [1.1, 1.495, 17.132], [7.614, 2.096, 13.291], [9.268, 1.168, 14.406], [3.953, 1.69, 17.394], [4.967, 7.45, 14.638], [7.596, 10.098, 15.081], [10.034, 6.852, 19.151], [4.798, 3.509, 19.138], [10.251, 0.708, 12.232], [10.318, 9.403, 14.162], [1.84, 10.008, 13.123], [7.755, 7.334, 18.675], [4.497, 5.112, 14.794]]}, "run_times": ["melt and quench of 2 cells with the learned potential PET-MAD, 64 runs (156 atoms): 2,173 to 4,870 s each on 4 vCPUs (AMD EPYC, Intel Xeon).", "r²SCAN relaxation, 128 runs (156 atoms): 116 to 802 s each on 16 vCPUs (AMD EPYC, Intel Xeon).", "HSE06 single point, 4 runs (156 atoms): 356 to 681 s each on 16 vCPUs (AMD EPYC, Intel Xeon)."]}